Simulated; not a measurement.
{"formula": "Co2FeGa", "space_group": "Fm-3m", "property": "relaxed structure and ground state", "method": {"name": "BEEF-vdW", "program": "VASP 6.6.1", "in_general": "The crystal is relaxed with density functional theory in VASP, a plane-wave PAW code, using BEEF-vdW, a nonlocal van der Waals functional that was trained on molecules, solids and surfaces, with spin. DFT starts from a learned potential's guess (PET-MAD or PET-OMat) where that lies near the starting structure, and from the starting structure too where the guess goes far. A few collinear magnetic orders are tried wherever a moment survives, and the relaxation keeps the starting symmetry unless such an order lowers it. All this is at 0 K, for perfectly ordered crystals, without zero-point energy, spin–orbit coupling or a Hubbard U. VASP gives the energies, forces and stresses, and our own optimiser moves the atoms and the cell, with the stress corrected for the finite cutoff."}, "structure": {"cell": {"a": 5.751}, "sites": [["Co", "8c", 0.25, 0.25, 0.25], ["Fe", "4a", 0, 0, 0], ["Ga", "4b", 0.5, 0.5, 0.5]], "relaxed_in": "BEEF-vdW", "starting_structure": "a measured one from the Crystallography Open Database", "before_relaxation": {"space_group": "Fm-3m", "cell": {"a": 5.737}, "sites": [["Co", "8c", 0.25, 0.25, 0.25], ["Fe", "4a", 0, 0, 0], ["Ga", "4b", 0.5, 0.5, 0.5]]}}, "values": {"volume_Å3_per_atom": 11.89, "density_g_per_cm3": 8.5, "formation_energy_eV_per_atom": -0.215, "band_gap_eV": 0.0, "magnetic_order": "ferromagnetic", "net_spin_moment_μB_per_formula_unit": 5.06, "largest_atomic_spin_moment_μB": 2.83}, "measured": ["Measured at an unlisted temperature: a = 5.737 Å (Buschow et al., Journal of Magnetism and Magnetic Materials 38, 1, 1983; COD 1524168). The relaxed volume is 0.7% larger."], "notes_on_the_results": {"notes": ["Relaxed Co₂FeGa: space group Fm-3m, 4 atoms in the primitive cell, 11.89 Å³ per atom, 8.50 g/cm³", "Neighbours: Co has 4 Ga at 2.49 Å, 4 Fe at 2.49 Å and 6 Co at 2.88 Å. Fe has 8 Co at 2.49 Å and 6 Ga at 2.88 Å. Ga has 8 Co at 2.49 Å and 6 Fe at 2.88 Å.", "Formation energy: −0.215 eV per atom, from ferromagnetic hcp Co (space group P6_3/mmc), ferromagnetic bcc Fe (space group Im-3m) and α-Ga (space group Cmce).", "Magnetism: ferromagnetic, with a net moment of 5.06 μB per formula unit (μ₀M = 1.241 T). The moments within atomic spheres, whose radii are about 0.4 of each atom's shortest bond and so grow with it, are Co 1.25, Fe 2.83, Ga −0.05 μB.", "This is the lowest state found from nine collinear starts. On the structure relaxed from parallel spins, rougher runs with fewer k-points give the states these energies in meV per Co or Fe atom, by the share of pairs that are opposed: parallel, 0; 1/4 of Co–Fe at 2.49 Å and 1/3 of Co–Co at 2.87 Å, +124; 1/4 of Co–Fe at 2.49 Å and half of Co–Co at 2.87 Å, +146. With each relaxed and with the full k-points, the best other state of short period lies 143 meV per Co or Fe atom higher. An order that turns over less often, as with two layers up and two down, or unevenly, as with one spin in four, lies closer to parallel spins, at +124 meV per Co or Fe atom in the rougher runs, but isn't counted as the best other state. The list leaves out further states, from +181 up.", "Band gap (BEEF-vdW): none, so it is a metal. Its electrons could fill whole bands, but these overlap the next by at least 1.74 eV. The density of states at the Fermi level, averaged over about 0.1 eV, is 0.29 per eV per atom. Its spin polarisation is 47%, in favour of the majority spin. It isn't a half-metal: the minority spin has a gap of 0.12 eV, but the Fermi level lies 0.15 eV below it."]}, "run_times": {"this_calculation": ["VASP, BEEF-vdW single point, 11 runs: from 20 s (4 atoms, 8×8×8 k-mesh, light settings) to 5.4 min (8 atoms, 256 k-points, spin-polarised, light settings) on 16 vCPUs (AMD EPYC), summing to 26 min.", "VASP, BEEF-vdW single point (16 atoms, 128 k-points, spin-polarised, light settings): 9.1 min on 32 vCPUs (AMD EPYC).", "The learned potential PET-OMat, finite-difference Hessian to precondition DFT's relaxation, 6 runs: from 9 s (4 atoms) to 12 s (8 atoms) on 4 vCPUs (AMD EPYC), summing to 65 s.", "VASP, BEEF-vdW relaxation, 6 runs (spin-polarised, 3 steps): from 1.7 min (4 atoms, 432 k-points) to 18 min (8 atoms, 500 k-points) on 16 vCPUs (AMD EPYC), summing to 43 min.", "VASP, BEEF-vdW single point with band energies (4 atoms, 13×13×13 k-mesh, bands at 114 k-points, spin-polarised): 2.8 min on 16 vCPUs (AMD EPYC).", "Together these used 24 vCPU-hours."]}}